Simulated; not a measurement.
{"formula": "CaCrTi(PO4)3", "space_group": "R3c", "property": "dielectric response", "method": {"name": "r²SCAN+U (U = 1 eV on Cr and 1.4 eV on Ti) finite displacements for the vibrations and the Born charges, by forces and Berry phases, and HSE06 perturbation theory for the electronic permittivity, at 0 K, in its magnetic order", "program": "dft", "known_error": "In our tests of this method on magnetic insulators in which HSE06 gave a value, most of them with a U, the electronic permittivity was typically 5% from the measured one (12 crystals, whose mean errors reached 10%), and the static one typically 7% (15, many measured at room temperature, whose mean errors reached 21%)."}, "notes": ["Perturbation theory here doesn't take r²SCAN with spin, so the electronic permittivity is HSE06's, on the same structure.", "The indices and the reflectance, at normal incidence, hold well below the gap and above the vibrations, and the polarisability is by Clausius and Mossotti's relation. A single permittivity is a mean over directions, and the single index and the reflectance follow from the mean electronic permittivity. The principal indices are listed lowest first, and the birefringence is their spread.", "Tensors have x along a and y in the plane of a and b, and a Born tensor is that of the atom at its site's listed position, with a row for each direction of the field. An element's sites are numbered in the structure's order.", "The listed frequencies are harmonic, at Γ and transverse, with each degenerate set given once. Stability away from Γ wasn't calculated.", "The static permittivity is for a cell that keeps its shape, so it leaves out any part from a piezoelectric strain.", "The remaining notes are on the crystal's structure and ground state.", "In our tests on oxides, the gap in r²SCAN with a U missed measured ones by 0.5 eV on average, and was about as often too wide as too narrow.", "r²SCAN+U can choose the wrong magnetic order, or give one to a crystal that really has none."], "structure": {"cell": {"a": 8.529, "c": 21.72}, "sites": [["Ca", "6a", 0, 0, 0.0003], ["Cr", "6a", 0, 0, 0.1437], ["Ti", "6a", 0, 0, 0.352], ["P", "18b", 0.0007, 0.2894, 0.2477], ["O", "18b", 0.017, 0.2014, 0.1898], ["O", "18b", 0.0289, 0.1894, 0.9145], ["O", "18b", 0.1523, 0.4719, 0.9733], ["O", "18b", 0.166, 0.4801, 0.2501]], "relaxed_in": "r²SCAN+U (U = 1 eV on Cr and 1.4 eV on Ti)", "starting_structure": "a calculated one from the Materials Project"}, "values": {"static_permittivity": 10.2, "electronic_permittivity": 3.1, "ionic_permittivity": 7.13, "refractive_index": 1.76, "principal_refractive_indices": [1.754, 1.754, 1.777], "birefringence": 0.023, "reflectance_below_the_gap": 0.076, "electronic_polarisability_Å3_per_formula_unit": 22.4, "static_permittivity_tensor": [[10.6, 0, 0], [0, 10.6, 0], [0, 0, 9.46]], "electronic_permittivity_tensor": [[3.08, 0, 0], [0, 3.08, 0], [0, 0, 3.16]], "born_charges_e": [{"site": "Ca", "mean": 2.59, "tensor": [[2.27, 0.11, 0], [-0.11, 2.27, 0], [0, 0, 3.23]]}, {"site": "Cr", "mean": 3.62, "tensor": [[3.55, 0.09, 0], [-0.09, 3.55, 0], [0, 0, 3.76]]}, {"site": "Ti", "mean": 5.68, "tensor": [[5.65, -0.1, 0], [0.1, 5.65, 0], [0, 0, 5.74]]}, {"site": "P", "mean": 4.3, "tensor": [[4.49, -0.3, 0.26], [-0.3, 4.51, -0.47], [0.91, 0.03, 3.91]]}, {"site": "O1", "mean": -1.82, "tensor": [[-1.38, 0.49, 0.54], [0.58, -1.94, -0.91], [0.46, -0.83, -2.14]]}, {"site": "O2", "mean": -2.25, "tensor": [[-1.44, 0.79, 0.2], [0.95, -3.37, -0.68], [0.42, -0.92, -1.96]]}, {"site": "O3", "mean": -2.19, "tensor": [[-1.47, -0.79, -0.83], [-0.91, -2.67, -1.58], [-0.73, -1.4, -2.44]]}, {"site": "O4", "mean": -2.0, "tensor": [[-1.39, -0.7, -0.15], [-0.83, -2.99, -0.24], [-0.38, -0.55, -1.61]]}], "infrared_active_frequencies_cm-1": [82, 104, 123, 134, 136, 169, 170, 179, 180, 190, 211, 217, 227, 241, 247, 264, 269, 281, 304, 316, 328, 340, 358, 370, 379, 390, 426, 432, 437, 460, 472, 531, 536, 545, 552, 567, 576, 640, 657, 674, 933, 942, 971, 994, 1011, 1040, 1046, 1064, 1093, 1130, 1136, 1204], "permittivity_that_each_adds": [0.0, 0.03, 0.19, 0.0, 0.88, 0.02, 0.0, 0.09, 0.02, 0.02, 0.09, 0.11, 0.03, 0.09, 0.4, 0.63, 0.01, 0.03, 0.02, 0.42, 0.98, 0.0, 0.67, 0.05, 0.79, 0.38, 0.0, 0.01, 0.04, 0.0, 0.01, 0.0, 0.0, 0.0, 0.0, 0.0, 0.02, 0.07, 0.0, 0.01, 0.36, 0.03, 0.14, 0.12, 0.03, 0.01, 0.13, 0.01, 0.02, 0.06, 0.02, 0.07], "other_optical_frequencies_cm-1": [44, 144, 188, 223, 234, 285, 303, 377, 389, 430, 477, 543, 556, 700, 1027, 1090, 1159, 1240], "highest_polar_longitudinal_frequency_cm-1": 1269}, "ground_state": {"method": "r²SCAN+U", "program": "dft", "energy_above_hull_meV_per_atom": 0, "magnetic_order": "antiferromagnetic"}, "notes_on_the_results": {"notes": ["Of the 7.13 that the ions add to the mean permittivity, 0.98 comes from the vibration at 328 cm⁻¹ (kinetic energy 70% O and 25% Ti), 0.88 from that at 136 cm⁻¹ (71% Ca and 24% O) and 0.79 from that at 379 cm⁻¹ (53% O and 38% Cr). The lowest vibration that adds 0.1 or more is at 123 cm⁻¹ (67% Ca and 18% O), and adds 0.19. The polar vibrations' mean frequency, weighted by what each adds and taken over inverse squares, is 247 cm⁻¹.", "The lowest optical vibration's kinetic energy is 100% O, and the highest one's 65% O and 35% P.", "For comparison, the crystal was relaxed again and calculated wholly in PBEsol, with a U of 2.8 eV on Cr. Its volume there is 0.1% smaller. Its gap on the k-mesh is then 2.31 eV. That gives a mean electronic permittivity of 3.63 and a static one of 11.4, with the lowest vibration at 46 cm⁻¹. That relaxation, and any run in PBEsol with phonons or Berry phases, count in this record's times, but not in its values."]}, "run_times": {"this_property": ["r²SCAN+U finite-difference Γ-point phonons with their ground state (36 atoms, 50 k-points, spin-polarised): 31 min on 16 vCPUs (AMD EPYC).", "r²SCAN+U single point with Berry-phase polarisation, 37 runs (36 atoms, 4×4×4 k-mesh, spin-polarised): 23 to 65 s each on 16 vCPUs (AMD EPYC), summing to 31 min.", "HSE06 single point (36 atoms, 2×2×2 k-mesh, spin-polarised): 40 s on 16 vCPUs (AMD EPYC).", "HSE06 DFPT permittivity and Born charges with their ground state (36 atoms, 2×2×2 k-mesh, further k-points of its own for the field's response, spin-polarised): 3.9 min on 32 vCPUs (AMD EPYC).", "PBEsol+U single point (36 atoms, 3×3×3 k-mesh, spin-polarised): 14 s on 16 vCPUs (AMD EPYC).", "PBEsol+U single point (36 atoms, 108 k-points, spin-polarised): 81 s on 4 vCPUs (AMD EPYC 9R45).", "PBEsol+U relaxation (36 atoms, 3×3×3 k-mesh, spin-polarised, 6 steps): 28 s on 16 vCPUs (AMD EPYC).", "PBEsol+U single point with band energies (36 atoms, 108 k-points, bands at 44 k-points, spin-polarised): 6.0 min on 4 vCPUs (Intel Xeon Platinum 8259CL).", "PBEsol+U single point with band energies (36 atoms, 108 k-points, bands at 70 k-points, spin-polarised): 69 s on 16 vCPUs (Intel Xeon).", "PBEsol+U DFPT Γ-point phonons, permittivity and Born charges with their ground state (36 atoms, 50 k-points, further k-points of its own for the field's response, spin-polarised): 4.7 min on 16 vCPUs (AMD EPYC).", "Together these used 21 vCPU-hours."]}}